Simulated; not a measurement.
{"formula": "BiSBr", "space_group": "Pnma", "property": "electric field gradients and quadrupole couplings", "method": {"name": "r²SCAN+rVV10", "program": "dft", "known_error": "In our tests on 74 crystals, 83 quadrupole couplings of various elements lay typically 10% from the measured ones, and within 25% four times in five, though small ones can be far off."}, "notes": ["The gradients are for atoms at rest. Vzz is the tensor's principal value of largest size. A coupling is the size of eQVzz/h, for the isotope's tabulated quadrupole moment Q (Stone, IAEA, INDC(NDS)-0833, 2021, and for Bi arXiv:2503.19488). The gradients are calculated with harder PAW data than usual, which can change the gradients at elements other than Bi by about a tenth.", "Spin–orbit coupling is left out, which can move the gradients at and beside Bi. In our tests it moved some heavy elements' by next to nothing, and Bi's in Bi₂Se₃ by over half.", "The remaining notes are on the crystal's structure and ground state.", "Without spin–orbit coupling, the gap in r²SCAN+rVV10 of a compound of Pb, Bi or Po can be far wider than the real one, as it is in PbTe and Bi₂Te₃.", "With spin–orbit coupling a gap in r²SCAN+rVV10 is usually too narrow, so it needn't be nearer the real one than the gap without."], "values": {"sites": {"Bi": {"Vzz_1e21_V_per_m2": -34.5, "asymmetry": 0.34, "Vzz_axis": "at 19° to its shortest bond (to S)", "isotope": "209Bi", "quadrupole_coupling_size_MHz": 352, "highest_NQR_line_MHz": 58.2}, "S": {"Vzz_1e21_V_per_m2": -4.7, "asymmetry": 0.76, "isotope": "33S", "quadrupole_coupling_size_MHz": 7.89, "highest_NQR_line_MHz": 4.31}, "Br": {"Vzz_1e21_V_per_m2": -17.2, "asymmetry": 0.41, "isotope": "79Br", "quadrupole_coupling_size_MHz": 128, "highest_NQR_line_MHz": 65.8}}}, "structure": {"cell": {"a": 8.23, "b": 4.06, "c": 9.821}, "sites": [["Bi", "4c", 0.1366, 0.25, 0.132], ["S", "4c", 0.3344, 0.25, 0.4483], ["Br", "4c", 0.0106, 0.25, 0.6742]], "relaxed_in": "r²SCAN+rVV10", "starting_structure": "a calculated one from the Materials Project"}, "ground_state": {"method": "r²SCAN+rVV10", "program": "dft", "energy_above_hull_meV_per_atom": 0, "magnetic_order": "none"}, "notes_on_the_results": {"notes": ["By Löwdin's projections, Bi's p orbital along the axis of Vzz holds 0.78 electrons, and the two across it 0.68 each on average. These counts move charge from anions to cations, so they compare only between sites with like neighbours, and to about 0.03 electron. In our tests an imbalance of under 0.2 electron followed the gradient poorly."]}, "run_times": {"this_property": ["r²SCAN+rVV10 single point with electric field gradients (12 atoms, 126 k-points, 800 eV cutoff): 77 s on 4 vCPUs (AMD EPYC).", "r²SCAN+rVV10 single point (12 atoms, 126 k-points): 29 s on 4 vCPUs (AMD EPYC).", "Together these used 7.1 vCPU-minutes."]}}